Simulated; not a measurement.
{"formula": "Mg2HgCdSe4", "space_group": "I-42m", "property": "point defect", "of": {"defect": "Li on Cd's site"}, "method": {"name": "HSE06 supercell at one k-point, with the atoms held where r²SCAN+rVV10 left them after a search in PBEsol, and corrected for its size", "program": "VASP 6.6.1, with our DFT code for the band gap and the permittivities, and pydefect 0.10.1 for the correction", "known_error": "Only two deep acceptors' levels were checked, which were 0.06 and 0.13 eV deeper than measured; it binds localised holes less deeply than our study in r²SCAN, by up to 2 eV in the widest gaps."}, "notes": ["Charges from +1 to −1 were calculated, in a supercell of 48 atoms whose images lie 11.3 Å apart. There, at one mean-value k-point, away from Γ, VASP relaxed ten defect structures with PBEsol, and then, with r²SCAN+rVV10, the best at each charge that the defect held. A relaxation stops, often at its first step in the second functional, once it is predicted to gain under 4 meV more in the first or 8 meV in the second, and that gain is counted. One that runs out of steps may have up to 50 meV left. The size correction (after Kumagai and Oba) uses a static permittivity of 9.5 to 10.3 by axis.", "This Li has no valence electron left to give once the defect's charge is −1, so at +1 the further holes are on the host's atoms. Only the nearest neighbours are listed, so longer bonds may be left out.", "The remaining notes are on the crystal's structure and ground state.", "The gap in r²SCAN+rVV10 is typically 20 to 30% too narrow, by our tests.", "With spin–orbit coupling a gap in r²SCAN+rVV10 is usually too narrow, so it needn't be nearer the real one than the gap without."], "structure": {"cell": {"a": 6.047, "c": 11.946}, "sites": [["Mg", "4d", 0, 0.5, 0.25], ["Hg", "2a", 0, 0, 0], ["Cd", "2b", 0, 0, 0.5], ["Se", "8i", 0.2481, 0.2481, 0.3686]], "relaxed_in": "r²SCAN+rVV10", "starting_structure": "a calculated one from the Alexandria database"}, "values": {"host_band_gap_eV": 1.98, "stable_charges": [1, -1], "transition_levels": [{"charges": "+1/-1", "above_valence_band_eV": 0.52, "below_conduction_band_eV": 1.46}]}, "ground_state": {"method": "r²SCAN+rVV10", "program": "our DFT code", "energy_above_hull_meV_per_atom": 26, "magnetic_order": "none"}, "notes_on_the_results": {"notes": ["VASP then ran HSE06 on three of the defect's structures and on the perfect cell, with the atoms held. Those are the states that were stable in r²SCAN or might become so, and the hybrid hasn't tested any other charge. The valence-band top is the perfect cell's highest level, moved by r²SCAN's step from its k-point to the true top, and the gap of 2.0 eV is HSE06's by our DFT code. These values leave out spin–orbit coupling, which narrows the ground state's gap by 0.11 eV.", "As the Fermi level rises through the gap, the defect's charge goes from +1 to −1. (+1/−1) lies 0.52 eV above the valence-band top and 1.46 eV below the conduction-band bottom. It takes more than one electron at once (negative U), and there the charge 0 lies 0.36 eV higher.", "Counting from the valence-band top, the study from r²SCAN+rVV10's energies, in the same gap, has (+1/0) at 0.31 eV; (0/−1) at 0.40 eV. That study's energy at a charge of 0 isn't plain r²SCAN's, whose self-interaction tends to spread a carrier. The trapped hole's energy is taken from its orbital, as calculated in the same structure without that carrier.", "At a charge of −1, it has 4 Se at 2.53 to 2.56 Å, where Cd had 4 Se at 2.64 Å. At a charge of +1, it has 4 Se at 2.43 to 2.56 Å, where Cd had 4 Se at 2.64 Å, and lies 0.5 Å off the site, and 2 Se atoms have moved 0.9 Å off their sites, and two Se have formed a bond of 2.43 Å.", "With self-interaction taken out, the study in r²SCAN traps a hole 0.40 eV from the valence-band top, at a charge of 0. Methods can differ by half an eV or more on such a carrier, even on one structure."]}, "run_times": {"this_property": ["Our DFT code, r²SCAN single point, 2 runs (8 atoms): 9 s (75 k-points) and 14 s (200 k-points) on 4 vCPUs (AMD EPYC).", "Our DFT code, r²SCAN single point with band energies, 2 runs (8 atoms, 75 k-points): 8 s (bands at 3 k-points) and 26 s (bands at 49 k-points) on 4 vCPUs (AMD EPYC).", "Our DFT code, HSE06 single point with band energies (8 atoms, 75 k-points, bands at 1 k-point): 48 s on 16 vCPUs (AMD EPYC).", "Our DFT code, r²SCAN single point with band energies (8 atoms, 5×5×5 k-mesh, bands at 4 k-points): 7 s on 4 vCPUs (Intel Xeon 6975P-C).", "Our DFT code, r²SCAN DFPT Γ-point phonons, permittivity and Born charges with their ground state (8 atoms, 75 k-points, 7×7×7 k-mesh for the density and further k-points of its own for the field's response): 2.9 min on 4 vCPUs (Intel Xeon Platinum 8488C).", "pydefect, finite-size charge corrections, 17 runs: 2 to 3 s each on 4 vCPUs, summing to 41 s.", "Its runs, timed or not, include those on the perfect crystal, and the semilocal search for the defect's structures."]}}